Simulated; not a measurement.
{"formula": "RhUS3", "space_group": "Pnma", "property": "band gap", "method": {"name": "HSE06, without phonons or spin–orbit coupling", "program": "dft", "known_error": "We have no test on such magnets, and in our tests on four magnetic dioxides of actinides HSE06 missed the measured gap by 0.3 eV on average."}, "notes": ["Whether the gap is direct is judged in the zone of the magnetic cell, which is twice as large as the crystal's primitive cell and folds its bands.", "HSE06 with spin–orbit coupling isn't set up here for magnets.", "Spin–orbit coupling, which is left out, splits a partly filled f shell, and may change this gap markedly.", "The remaining notes are on the crystal's structure and ground state.", "A partly filled 5f shell has several states in r²SCAN, and a calculation can end in one that is up to 0.1 eV per atom above the lowest, with another gap and another ranking of the magnetic orders.", "The ground state's moments on uranium are the spins alone, without the orbital moments that spin–orbit coupling brings. The real moments on uranium, and their order, may be quite different, or they may vanish.", "r²SCAN puts the filled 5f levels of uranium too high and the empty ones too low, which can close a gap.", "r²SCAN can give a metal moments that are too large, or that the real one lacks, and can choose the wrong order."], "caution": "Some of these results are doubtful; see the notes after them.", "structure": {"cell": {"a": 7.132, "b": 8.635, "c": 6.064}, "sites": [["Rh", "4a", 0, 0, 0], ["U", "4c", 0.1166, 0.25, 0.4355], ["S", "4c", 0.4496, 0.25, 0.6477], ["S", "8d", 0.1813, 0.553, 0.6597]], "relaxed_in": "r²SCAN", "starting_structure": "a measured one from the Crystallography Open Database"}, "values": {"band_gap_eV": 0.26, "gap_type": "indirect", "least_direct_gap_eV": 0.32, "band_gap_with_spin_orbit_eV": null}, "ground_state": {"method": "r²SCAN", "program": "dft", "energy_above_hull_meV_per_atom": 25, "band_gap_eV": 0.0, "band_gap_with_spin_orbit_eV": 0.0, "magnetic_order": "antiferromagnetic", "kind_of_order_is_decided_in_this_method": false}, "notes_on_the_results": {"notes": ["HSE06 can hold up moments and open a false gap in a compound of a 4d or 5d metal that is really a metal, as many ruthenates and molybdates are.", "The remaining notes are on the crystal's structure and ground state.", "The magnetic order is undecided, since the lowest states are too close to rank with confidence."]}, "run_times": {"this_property": ["HSE06 single point with band energies, 3 runs (40 atoms, 18 k-points, spin-polarised): from 54 min (bands at 12 k-points) to 1.8 h (bands at 5 k-points) on 32 vCPUs (AMD EPYC), summing to 4.4 h.", "PBEsol+U single point, 6 runs (40 atoms, 6 k-points, spin-polarised): 70 s to 2.4 min each on 4 vCPUs (AMD EPYC), summing to 9.6 min.", "PBEsol+U single point (40 atoms, 6 k-points, spin-polarised): 1.9 min on 16 vCPUs (AMD EPYC).", "PBEsol+U search for the lowest filling of the orbitals (40 atoms, 6 k-points, spin-polarised, light settings): 8.6 min on 16 vCPUs (AMD EPYC).", "Together these used 143 vCPU-hours."]}}